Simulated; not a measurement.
{"formula": "C23H14Br2O", "space_group": "P-1", "property": "band gap", "method": {"name": "HSE06, without phonons or spin–orbit coupling, but for the values that name the coupling", "program": "dft", "known_error": ""}, "notes": ["Coordinates of k are in the reciprocal axes of the conventional cell."], "values": {"band_gap_eV": 3.29, "gap_type": "direct", "valence_top_at": "zone-boundary point k = (0, 0.5, 0)", "conduction_bottom_at": "zone-boundary point k = (0, 0.5, 0)", "least_direct_gap_eV": 3.29, "band_gap_with_spin_orbit_eV": 3.29}, "structure": {"cell": {"a": 9.903, "b": 10.133, "c": 10.522, "alpha": 108.41, "beta": 97.97, "gamma": 113.71}, "sites": [["C", "2i", -0.0006, 0.1536, 0.1496], ["C", "2i", 0.0324, 0.8304, 0.9753], ["C", "2i", 0.0856, 0.2232, 0.966], ["C", "2i", 0.1507, 0.1928, 0.2183], ["C", "2i", 0.1697, 0.8309, 0.4398], ["C", "2i", 0.1796, 0.1682, 0.3488], ["C", "2i", 0.2362, 0.2651, 0.035], ["C", "2i", 0.2293, 0.576, 0.6651], ["C", "2i", 0.2356, 0.747, 0.3696], ["C", "2i", 0.2469, 0.6046, 0.8062], ["C", "2i", 0.2446, 0.9349, 0.5826], ["C", "2i", 0.2695, 0.2518, 0.1614], ["C", "2i", 0.2813, 0.4792, 0.5861], ["C", "2i", 0.3143, 0.5334, 0.8671], ["C", "2i", 0.3403, 0.2071, 0.4221], ["C", "2i", 0.3507, 0.4081, 0.6463], ["C", "2i", 0.3651, 0.4357, 0.7877], ["C", "2i", 0.378, 0.7605, 0.436], ["C", "2i", 0.3813, 0.9493, 0.6509], ["C", "2i", 0.4066, 0.1233, 0.3514], ["C", "2i", 0.4142, 0.3117, 0.5667], ["C", "2i", 0.4473, 0.6742, 0.367], ["C", "2i", 0.4532, 0.8652, 0.5819], ["H", "2i", 0.0603, 0.2337, 0.8672], ["H", "2i", 0.0916, 0.891, 0.8049], ["H", "2i", 0.0604, 0.8194, 0.3885], ["H", "2i", 0.1496, 0.8609, 0.0283], ["H", "2i", 0.1759, 0.6301, 0.6166], ["H", "2i", 0.1904, 0.9996, 0.636], ["H", "2i", 0.2059, 0.6798, 0.8678], ["H", "2i", 0.2711, 0.462, 0.4774], ["H", "2i", 0.3247, 0.5525, 0.9762], ["H", "2i", 0.3285, 0.3077, -0.0096], ["H", "2i", 0.3481, 0.0424, 0.2418], ["H", "2i", 0.3878, 0.2869, 0.2152], ["H", "2i", 0.416, 0.3784, 0.8342], ["H", "2i", 0.3866, 0.591, 0.2584], ["O", "2i", 0.0756, 0.1131, 0.3971], ["Br", "2i", 0.1325, 0.6087, 0.1765], ["Br", "2i", 0.4716, 0.0832, 0.8464]], "relaxed_in": "r²SCAN+rVV10", "starting_structure": "a measured one from the Crystallography Open Database"}, "ground_state": {"method": "r²SCAN+rVV10", "program": "dft", "energy_above_hull_meV_per_atom": 199, "band_gap_eV": 2.59, "magnetic_order": "none"}, "notes_on_the_results": {"notes": ["Spin–orbit coupling doesn't change the gap in r²SCAN on this structure, and so is taken not to change HSE06's.", "The remaining notes are on the crystal's structure and ground state.", "Its volume ends 6% smaller than in the measured structure from which it began. The calculation leaves out thermal and zero-point expansion."]}, "run_times": {"this_property": ["HSE06 single point with band energies (80 atoms, 8 k-points, bands at 6 k-points): 89 s on 32 vCPUs (Intel Xeon).", "r²SCAN single point, 2 runs (80 atoms): 22 s (18 k-points) and 39 s (48 k-points) on 16 vCPUs (Intel Xeon).", "r²SCAN single point with band energies, 2 runs (80 atoms, 18 k-points): 25 s (bands at 84 k-points) and 47 s (bands at 32 k-points) on 16 vCPUs.", "r²SCAN+SOC single point with band energies (80 atoms, 18 k-points, with a search for the band edges over many further k-points): 26 s on 16 vCPUs (AMD EPYC).", "Together these used 90 vCPU-minutes.", "Of these, the runs added for a study of the band edges with spin–orbit coupling (methods run: r²SCAN, r²SCAN+SOC) used 42 vCPU-minutes.", "A calculation may also rest on runs that weren't added for it."]}}